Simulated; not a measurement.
{"series": "Core levels of the products of the adsorption of fluorinating gases on bare Si₀.₅Ge₀.₅(100), with buckled dimers (p(2×2))", "what_changes": "the gas", "about": "These values are gathered from the members' own records, and the series may have further members that aren't given here. A pair of members is compared in the methods that have both. The methods disagree on it if two put it in opposite orders, each by more than any stated margin, and it's otherwise too close to tell if one is within that margin. Signs are counted likewise. A percentage is null where the mean size is within the margin. Agreement between methods doesn't show that they're right.", "quantities": [{"quantity": "F 1s binding energy from the clean face's vacuum level, in eV", "methods_and_checks": ["Plane-wave PAW DFT in VASP 6.6.1, as the difference of total energies with and without a core hole, corrected on a surface for the hole's periodic images. Each functional takes the same structure, which r²SCAN+rVV10 in our DFT code relaxed, mostly from a learned potential's proposal. Each element's binding energies are tied to one measured line, so the functionals' agreement on their size shows little, and it's their changes between members that test them. The runs have a frozen core, and on our test molecules r²SCAN's 2p shifts of Al, Si, P and S were on average 6 to 7% larger than all-electron PySCF's, by up to 0.6 eV, and some metals' were off by as large a share or more. A small shift whose initial- and final-state parts nearly cancel can be off by a larger one. A member with unlike atoms of an element gives the sort that its note names. Unless the quantity names an element, that atom can be of another element from one member to the next, as the one that binds comes first. Outside metals each face has its own zero, its vacuum level, so a change of binding energy between faces includes that of their potentials, and spectra wouldn't show it as it stands. Members can differ in their site and coverage, and their own records have the known errors."], "members": [{"member": "F2", "note": "1s of F, bonded to Si of the surface", "r²SCAN": 690.08, "HSE06": 689.93, "PBEsol": 690.03}, {"member": "NF3", "note": "1s of F, bonded to Si of the surface", "r²SCAN": 690.35, "HSE06": 690.21, "PBEsol": 690.26}, {"member": "SF6", "note": "1s of F, bonded to Si of the surface; its sort is unchecked against measurements", "r²SCAN": 690.32, "HSE06": 690.17, "PBEsol": 690.23}, {"member": "ClF3", "note": "1s of F, bonded to Si of the surface; the mean of 1 at 689.88 and 2 at 690.34 in r²SCAN", "r²SCAN": 690.19, "HSE06": 690.04, "PBEsol": 690.12}, {"member": "XeF2", "note": "1s of F, bonded to Si of the surface; the mean of 1 at 690.06 and 1 at 690.39 in r²SCAN; its sort is unchecked against measurements", "r²SCAN": 690.23, "HSE06": 690.1, "PBEsol": 690.15}], "agreement": {"margin": 0.1, "all methods": {"on_each_member's_sign": {"agree": 5, "disagree": 0}, "on_each_pair's_order": {"agree": 6, "disagree": 0, "too_close_to_tell": 4}}, "HSE06 against r²SCAN": {"on_each_member's_sign": {"agree": 5, "disagree": 0}, "on_each_pair's_order": {"agree": 7, "disagree": 0, "too_close_to_tell": 3}, "mean_difference": -0.144, "mean_absolute_difference_as_percent_of_the_mean_size": 0.0, "mean_absolute_difference_in_changes_between_members_as_percent_of_their_mean_size": 7.5}, "PBEsol against r²SCAN": {"on_each_member's_sign": {"agree": 5, "disagree": 0}, "on_each_pair's_order": {"agree": 6, "disagree": 0, "too_close_to_tell": 4}, "mean_difference": -0.076, "mean_absolute_difference_as_percent_of_the_mean_size": 0.0, "mean_absolute_difference_in_changes_between_members_as_percent_of_their_mean_size": 14.9}}}, {"quantity": "shift of the named atom's line from the free molecule's, in eV", "methods_and_checks": ["Plane-wave PAW DFT in VASP 6.6.1, as the difference of total energies with and without a core hole, corrected on a surface for the hole's periodic images. Each functional takes the same structure, which r²SCAN+rVV10 in our DFT code relaxed, mostly from a learned potential's proposal. Each element's binding energies are tied to one measured line, so the functionals' agreement on their size shows little, and it's their changes between members that test them. The runs have a frozen core, and on our test molecules r²SCAN's 2p shifts of Al, Si, P and S were on average 6 to 7% larger than all-electron PySCF's, by up to 0.6 eV, and some metals' were off by as large a share or more. A small shift whose initial- and final-state parts nearly cancel can be off by a larger one. A member with unlike atoms of an element gives the sort that its note names. Unless the quantity names an element, that atom can be of another element from one member to the next, as the one that binds comes first. Outside metals each face has its own zero, its vacuum level, so a change of binding energy between faces includes that of their potentials, and spectra wouldn't show it as it stands. Members can differ in their site and coverage, and their own records have the known errors."], "members": [{"member": "F2", "note": "1s of F, bonded to Si of the surface; counted from free F2's F bonded to F", "r²SCAN": -6.66, "HSE06": -6.8, "PBEsol": -6.81}, {"member": "NF3", "note": "1s of F, bonded to Si of the surface; counted from free NF3's F bonded to N", "r²SCAN": -4.44, "HSE06": -4.64, "PBEsol": -4.51}, {"member": "SF6", "note": "2p3/2 of S in F3S, bonded to 3 F, and to Ge of the surface; counted from free SF6's S bonded to 6 F; its own record has a doubt; its sort is unchecked against measurements. Its energy was slow to settle, probably as electrons drifted into a level that the hole pulls down, so every functional's value may include some or all of that transfer.", "r²SCAN": -8.98, "HSE06": -9.01, "PBEsol": -8.67}, {"member": "ClF3", "note": "2p3/2 of Cl, bonded to Ge of the surface; counted from free ClF3's Cl bonded to 3 F", "r²SCAN": -9.55, "HSE06": -9.93, "PBEsol": -9.37}, {"member": "XeF2", "note": "1s of F, bonded to Si of the surface; the mean of 1 at -1.28 and 1 at -0.95 in r²SCAN; counted from free XeF2's F bonded to Xe; its sort is unchecked against measurements", "r²SCAN": -1.12, "HSE06": -1.12, "PBEsol": -1.31}], "agreement": {"margin": 0.1, "all methods": {"on_each_member's_sign": {"agree": 5, "disagree": 0}, "on_each_pair's_order": {"agree": 10, "disagree": 0}}, "HSE06 against r²SCAN": {"on_each_member's_sign": {"agree": 5, "disagree": 0}, "on_each_pair's_order": {"agree": 10, "disagree": 0}, "mean_difference": -0.15, "mean_absolute_difference_as_percent_of_the_mean_size": 2.4, "mean_absolute_difference_in_changes_between_members_as_percent_of_their_mean_size": 4.3}, "PBEsol against r²SCAN": {"on_each_member's_sign": {"agree": 5, "disagree": 0}, "on_each_pair's_order": {"agree": 10, "disagree": 0}, "mean_difference": 0.016, "mean_absolute_difference_as_percent_of_the_mean_size": 2.9, "mean_absolute_difference_in_changes_between_members_as_percent_of_their_mean_size": 6.2}}}, {"quantity": "shift from the substrate's own line, of a surface atom that the species has changed, in eV", "methods_and_checks": ["Plane-wave PAW DFT in VASP 6.6.1, as the difference of total energies with and without a core hole, corrected on a surface for the hole's periodic images. Each functional takes the same structure, which r²SCAN+rVV10 in our DFT code relaxed, mostly from a learned potential's proposal. Each element's binding energies are tied to one measured line, so the functionals' agreement on their size shows little, and it's their changes between members that test them. The runs have a frozen core, and on our test molecules r²SCAN's 2p shifts of Al, Si, P and S were on average 6 to 7% larger than all-electron PySCF's, by up to 0.6 eV, and some metals' were off by as large a share or more. A small shift whose initial- and final-state parts nearly cancel can be off by a larger one. A member with unlike atoms of an element gives the sort that its note names. Unless the quantity names an element, that atom can be of another element from one member to the next, as the one that binds comes first. Outside metals each face has its own zero, its vacuum level, so a change of binding energy between faces includes that of their potentials, and spectra wouldn't show it as it stands. Members can differ in their site and coverage, and their own records have the known errors."], "members": [{"member": "F2", "note": "2p3/2 of surface Si bonded to Si and 2 Ge, and to F of the species", "r²SCAN": 1.09, "HSE06": 1.14, "PBEsol": 0.98}, {"member": "NF3", "note": "2p3/2 of surface Si bonded to Si and Ge, and to F and N of the species", "r²SCAN": 1.3, "HSE06": 1.31, "PBEsol": 1.14}, {"member": "SF6", "note": "2p3/2 of surface Si bonded to Si and 2 Ge, and to F of the species; its sort is unchecked against measurements", "r²SCAN": 1.17, "HSE06": 1.2, "PBEsol": 1.05}, {"member": "ClF3", "note": "2p3/2 of surface Si bonded to Si and 2 Ge, and to F of the species", "r²SCAN": 1.07, "HSE06": 1.09, "PBEsol": 0.96}, {"member": "XeF2", "note": "2p3/2 of surface Si bonded to Si and 2 Ge, and to F of the species; its sort is unchecked against measurements", "r²SCAN": 0.77, "HSE06": 0.78, "PBEsol": 0.7}], "agreement": {"margin": 0.1, "all methods": {"on_each_member's_sign": {"agree": 5, "disagree": 0}, "on_each_pair's_order": {"agree": 6, "disagree": 0, "too_close_to_tell": 4}}, "HSE06 against r²SCAN": {"on_each_member's_sign": {"agree": 5, "disagree": 0}, "on_each_pair's_order": {"agree": 7, "disagree": 0, "too_close_to_tell": 3}, "mean_difference": 0.024, "mean_absolute_difference_as_percent_of_the_mean_size": 2.2, "mean_absolute_difference_in_changes_between_members_as_percent_of_their_mean_size": 8.6}, "PBEsol against r²SCAN": {"on_each_member's_sign": {"agree": 5, "disagree": 0}, "on_each_pair's_order": {"agree": 6, "disagree": 0, "too_close_to_tell": 4}, "mean_difference": -0.114, "mean_absolute_difference_as_percent_of_the_mean_size": 10.6, "mean_absolute_difference_in_changes_between_members_as_percent_of_their_mean_size": 16.4}}}]}